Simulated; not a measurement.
{"formula": "KNaReCl6", "space_group": "P-31c", "property": "effective masses", "method": {"name": "r²SCAN+rVV10 without spin–orbit coupling or phonons, as the bare bands' conductivity masses, averaged over each edge's carriers at 300 K", "program": "The DFT code and BoltzTraP2 26.3.1"}, "notes": ["A carrier's mass is the harmonic mean over directions.", "The distance to the next band is the least at one k-point, among the states within 0.1 eV of the edge.", "The masses are averaged over magnetic domains.", "Spin–orbit coupling on its heavy atoms can change the masses markedly.", "The moments are held in their order, which a real crystal may have lost at 300 K. Another order, even of nearly the same energy, can halve or double a heavy mass.", "The remaining notes are on the crystal's structure and ground state.", "Without a U, the gap in r²SCAN+rVV10 of a compound with moments on an open d shell can be several times too narrow.", "With spin–orbit coupling a gap in r²SCAN+rVV10 is usually too narrow, so it needn't be nearer the real one than the gap without.", "The magnetic orders were compared without spin–orbit coupling, which is strong on Re, and can change which is lowest.", "r²SCAN+rVV10 can choose the wrong magnetic order, or give one to a crystal that really has none."], "caution": "Some of these results are doubtful; see the notes after them.", "structure": {"cell": {"a": 6.79, "c": 12.566}, "sites": [["K", "2b", 0, 0, 0], ["Na", "2c", "1/3", "2/3", 0.25], ["Re", "2d", "2/3", "1/3", 0.25], ["Cl", "12i", 0.0438, 0.3897, 0.6405]], "relaxed_in": "r²SCAN+rVV10", "starting_structure": "a calculated one from the Alexandria database"}, "values": {"electron_mass_mₑ": 16, "electron_masses_by_direction_mₑ": {"in the ab plane": 13, "along c": 28}, "electron_density_of_states_mass_mₑ": 11, "effective_density_of_conduction_states_at_300_K_per_cm3": 8.9e+20, "distance_to_the_next_conduction_band_of_its_spin_eV": 0.0, "hole_mass_mₑ": 8.8, "hole_masses_by_direction_mₑ": {"in the ab plane": 7.2, "along c": 16}, "hole_density_of_states_mass_mₑ": 6.6, "effective_density_of_valence_states_at_300_K_per_cm3": 4.3e+20, "distance_to_the_next_valence_band_of_its_spin_eV": 0.0}, "ground_state": {"method": "r²SCAN+rVV10", "program": "dft", "energy_above_hull_meV_per_atom": 45, "magnetic_order": "antiferromagnetic"}, "notes_on_the_results": {"notes": ["The magnetic cell is twice as large as the crystal's primitive cell. That folds the bands, so the next band can be the same one, brought from another wavevector.", "The remaining notes are on the crystal's structure and ground state.", "The ground state's band edges weren't searched for again with spin–orbit coupling, so its gap with that may be too wide."], "on_the_method": {"known_error": "We have no test on magnets or on bands as narrow as its electrons' and holes', whose masses depend strongly on the functional, and whose real carriers often hop as small polarons."}}, "run_times": {"this_property": ["r²SCAN+rVV10 single point with band energies, 6 runs (36 atoms, 54 k-points, spin-polarised): from 71 s (bands at 20 k-points) to 5.5 min (bands at 160 k-points) on 16 vCPUs, summing to 20 min.", "BoltzTraP2, band interpolation and Boltzmann transport (36 atoms, 24 bands, 102 irreducible k-points): 4 s on 4 vCPUs (AMD EPYC).", "Together these used 5.3 vCPU-hours."]}}